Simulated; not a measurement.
{"formula": "Li2ZnSnSe4", "space_group": "Pc", "property": "second-order optical susceptibility", "method": {"name": "r²SCAN perturbation theory to third order, for the electrons at low frequency with the ions held", "program": "The DFT code, with our own scripts for the figures over directions", "known_error": "In our tests on 17 crystals with gaps over 1.5 eV in r²SCAN, a main entry was typically 15% from the one measured with infrared light and at worst 3 times it, in NaNO₂, and small entries were far rougher."}, "notes": ["The response has local fields but no excitons, and keeps r²SCAN's own gap, which is about 2.1 eV on its k-mesh, though a mesh can miss the band edges.", "d is half of χ⁽²⁾, in Voigt's notation with x along a, y along b and z normal to both. Symmetry, and Kleinman's at low frequency, gives the entries that aren't listed, and all change sign in the inverted crystal.", "A powder's d is Kurtz and Perry's root mean square over orientations, which ignores phase matching. The largest d is a size, without its sign.", "Where a cation has a lone pair, as Pb, Bi and Sn can, r²SCAN can greatly overstate the polar distortion, as it did in PbTiO₃ and Sn₂P₂S₆.", "The values leave out spin–orbit coupling.", "The remaining notes are on the crystal's structure and ground state.", "The gap in r²SCAN is typically 20 to 30% too narrow, by our tests."], "structure": {"cell": {"a": 6.732, "b": 7.068, "c": 10.738, "beta": 128.78}, "sites": [["Li", "2a", 0, 0.1598, 0], ["Li", "2a", 0.2534, 0.335, 0.755], ["Zn", "2a", 0.7475, 0.3249, 0.2509], ["Sn", "2a", 0.4995, 0.1729, 0.5028], ["Se", "2a", 0.1166, 0.1822, 0.4982], ["Se", "2a", 0.382, 0.3277, 0.2515], ["Se", "2a", 0.6275, 0.1673, 0.0086], ["Se", "2a", 0.8689, 0.3455, 0.7507]], "relaxed_in": "r²SCAN", "starting_structure": "a measured one from the Crystallography Open Database"}, "values": {"powder_d_pm_per_V": 13.7, "largest_d_with_pump_and_harmonic_polarised_alike_pm_per_V": 27.8, "light_polarised_for_that_d": "at θ = 86° from z and φ = 0° from x", "d_pm_per_V": {"d11": -27.4, "d12": 12.1, "d13": 9.36, "d32": 4.85, "d31": -3.47, "d33": -0.64}, "refractive_indices_for_light_polarised": {"at θ = 1° from z and φ = 0° from x": 2.282, "along b": 2.341, "along a": 2.342}, "miller_ratio_pm_per_V": 0.162}, "ground_state": {"method": "r²SCAN", "program": "dft", "energy_above_hull_meV_per_atom": 0, "magnetic_order": "none"}, "notes_on_the_results": {"notes": ["Miller's ratio is the powder's d over the cube of the mean linear susceptibility. The run bounds its own numerical error at 0.01 pm/V in an entry of d."]}, "run_times": {"this_property": ["r²SCAN DFPT Raman tensors and χ⁽²⁾ with their ground state (16 atoms, 48 k-points, 168-point k-mesh for the density and further k-points of its own for the field's response): 18 min on 16 vCPUs (Intel Xeon)."]}}